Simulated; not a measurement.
{"formula": "Hg2IBr", "space_group": "I4mm", "property": "spin–orbit splittings at the band edges", "method": {"name": "r²SCAN with spin–orbit coupling", "program": "dft", "known_error": "In our tests on 11 semiconductors with no atom heavier than tellurium, r²SCAN's split-off energies were typically 5% under the measured ones (in Carrier and Wei, arXiv:cond-mat/0403409), while its gaps are usually too narrow, and its spin splittings have had only one test against measurement (Sakano et al., arXiv:1205.3005)."}, "notes": ["The bands, and so the gap, were made self-consistent with spin–orbit coupling, with no atom moved.", "Coordinates of k are in the reciprocal axes of the conventional cell.", "The remaining notes are on the crystal's structure and ground state.", "With spin–orbit coupling a gap in r²SCAN+rVV10 is usually too narrow, so it needn't be nearer the real one than the gap without."], "caution": "The crystal's structure or ground state is in some doubt; see the notes after the results.", "values": {"r²SCAN_gap_without_the_coupling_eV": 1.88, "r²SCAN_gap_with_the_coupling_eV": 1.77, "valence_top_at": "near k = (0.46, 0, 0)", "conduction_bottom_at": "near k = (0.01, 0.01, 0.6)", "valence_spin_splitting_meV": 120, "conduction_spin_splitting_meV": 2}, "structure": {"cell": {"a": 4.766, "c": 11.489}, "sites": [["Hg", "2a", 0, 0, 0], ["Hg", "2a", 0, 0, 0.2259], ["I", "2a", 0, 0, 0.4644], ["Br", "2a", 0, 0, 0.7732]], "relaxed_in": "r²SCAN+rVV10", "starting_structure": "a calculated one from the Open Quantum Materials Database"}, "ground_state": {"method": "r²SCAN+rVV10", "program": "dft", "energy_above_hull_meV_per_atom": 4, "magnetic_order": "none"}, "notes_on_the_results": {"notes": ["Without the coupling, neither edge is a threefold level that lies clear of the other bands, so no split-off energy is given.", "Spins at the valence edge: the band's two branches lie 122 meV apart. The edge is a valley away from the k-points at which time reversal makes them meet, so it has no linear coefficient. Of such points the band comes nearest to the edge at the zone-boundary point k = (0.5, 0, 0.5), 178 meV lower, near which its branches part by 2αk, with α of 0.51 eV Å along [2 0 −3], 0.38 along [0 1 0], and next to nothing at right angles to both.", "Spins at the conduction edge: the band's two branches lie 1.6 meV apart. The edge is a valley away from the k-points at which time reversal makes them meet, so it has no linear coefficient.", "The remaining notes are on the crystal's structure and ground state.", "In our tests on crystals of molecules, so narrow a gap in r²SCAN+rVV10 was typically 25 to 40% narrower than HSE06's, which may itself be too narrow."]}, "run_times": {"this_property": ["r²SCAN single point, 2 runs (4 atoms): 6 s (75 k-points) and 10 s (288 k-points) on 4 vCPUs (Intel Xeon).", "r²SCAN single point with band energies, 5 runs (4 atoms, 75 k-points): from 7 s (bands at 17 k-points) to 12 s (bands at 56 k-points) on 4 vCPUs (Intel Xeon), summing to 44 s.", "r²SCAN+SOC single point with band energies (4 atoms, 75 k-points, with a search for the band edges over many further k-points): 18 s on 16 vCPUs (Intel Xeon).", "Together these used 8.8 vCPU-minutes."]}}